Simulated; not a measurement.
{"formula": "CoMo2S4", "space_group": "C2/c", "property": "magnetic ordering temperature, exchange couplings and magnons", "method": {"name": "r²SCAN linear response, with a classical Monte Carlo", "program": "The DFT code and UppASD 6.0.2"}, "notes": ["The spins are turned slightly, with all the electrons free to relax, and the energy is mapped on E = −Σ J e·e over pairs of unit vectors, so a positive J favours parallel spins.", "The magnons are from linear spin-wave theory without anisotropy.", "The Curie–Weiss temperature is much rougher than an ordering temperature, and can have the wrong sign where couplings compete.", "A coupling's neighbours are the number of such pairs that an atom of its first site has, on average.", "With the same couplings, quantum spins S would have mean-field and Curie–Weiss temperatures (S + 1)/S times as large as these classical ones.", "An element's sites are numbered as they come in the structure.", "The remaining notes are on the crystal's structure and ground state.", "A measured crystal that otherwise matches it is reported with a distortion to a lower symmetry, which the calculated one lacks.", "r²SCAN's large moments can open a gap in a chalcogenide or pnictide of Fe, Co or Ni that is really a metal, as FeSe is, though a real gap may also be over twice as wide.", "r²SCAN can choose the wrong magnetic order, or give one to a crystal that really has none.", "r²SCAN puts the magnetic metals Cr, Fe and Co too low in energy beside many of their compounds, so this crystal's energy above the hull may be too high."], "caution": "Some of these results are doubtful; see the notes after them.", "values": {"neel_temperature_K": null, "mean_field_temperature_K": 232, "curie_weiss_temperature_K": -308, "model_keeps_the_order": true, "magnon_bandwidth_meV": 52, "fastest_magnon_speed_km_per_s": 16, "slowest_magnon_speed_km_per_s": 1.5, "mean_spins_with_what_they_induce_μB": {"Co": 2.71}, "chief_couplings": [{"pair": "Co–Co", "distance_Å": 3.3, "neighbours": 2, "spins": "opposed", "J_meV": -25.0}, {"pair": "Co–Co", "distance_Å": 5.73, "neighbours": 1, "spins": "opposed", "J_meV": -10.5}, {"pair": "Co–Co", "distance_Å": 6.15, "neighbours": 1, "spins": "opposed", "J_meV": 2.5}, {"pair": "Co–Co", "distance_Å": 6.59, "neighbours": 1, "spins": "opposed", "J_meV": -4.4}, {"pair": "Co–Co", "distance_Å": 6.59, "neighbours": 2, "spins": "parallel", "J_meV": 2.7}, {"pair": "Co–Co", "distance_Å": 6.59, "neighbours": 1, "spins": "opposed", "J_meV": 0.1}, {"pair": "Co–Co", "distance_Å": 6.75, "neighbours": 2, "spins": "parallel", "J_meV": -2.3}, {"pair": "Co–Co", "distance_Å": 6.79, "neighbours": 2, "spins": "parallel", "J_meV": -2.1}, {"pair": "Co–Co", "distance_Å": 6.79, "neighbours": 2, "spins": "parallel", "J_meV": -1.0}, {"pair": "Co–Co", "distance_Å": 8.08, "neighbours": 3, "spins": "33% opposed", "J_meV": -1.9}, {"pair": "Co–Co", "distance_Å": 8.08, "neighbours": 1, "spins": "opposed", "J_meV": -0.7}]}, "structure": {"cell": {"a": 11.877, "b": 6.583, "c": 12.806, "beta": 115.98}, "sites": [["Co", "8f", 0.2395, 0.1257, 0.2466], ["Mo", "8f", 0.0912, 0.1528, 0.9928], ["Mo", "8f", 0.0993, 0.4014, 0.494], ["S", "8f", 0.0189, 0.1279, 0.1363], ["S", "8f", 0.0408, 0.3809, 0.6497], ["S", "8f", 0.2334, 0.131, 0.884], ["S", "8f", 0.2467, 0.38, 0.3935]], "relaxed_in": "r²SCAN", "starting_structure": "a measured one from the Crystallography Open Database"}, "measured": ["The measured magnetic order of its Co atoms is antiferromagnetic, by neutron diffraction, on a powder, for the crystal whose published structure has space group Cc (Vaqueiro et al., Chemistry of Materials, 2002).", "A real order can be non-collinear, or repeat over a longer distance than any of the few arrangements that are calculated."], "ground_state": {"method": "r²SCAN", "program": "dft", "energy_above_hull_meV_per_atom": 75, "magnetic_order": "antiferromagnetic"}, "notes_on_the_results": {"notes": ["In this calculation it is an insulator, with a gap of 0.17 eV. That is judged on a k-mesh, between whose points so narrow a gap may close. The moment on Mo1 (0.11 μB) counts as induced, and not as a spin. Induced moments are by Hirshfeld's partitioning.", "All of one atom's couplings add up to: Co +59.9 meV. In such a sum each counts as positive where it favours this order. The model fades them out between 7 and 14 Å, and each sum is of the faded ones, though the chief couplings are given whole. In the model, parallel spins lie 70 meV per spin above this order, with the structure held.", "In the model this order is stable against every small turn, so no spiral, canting or other order lies lower.", "In a classical Monte Carlo (UppASD) it orders at 74 K, against 232 K in mean field. In two directions or three the order has next to no stiffness against a slow twist, since its couplings are weak there, or cancel. The Monte Carlo's figure then rests on what little holds the order together, and on the shape of the sample that was simulated, so it isn't given as a value. Whether and where the real crystal orders would also depend on quantum fluctuations and on the anisotropy, which is left out.", "The response is on a k-mesh of 64 points, with a smearing of 0.05 eV. The DFT code warned that this smearing is too wide for a gap on that mesh, so the couplings may be far from those at 0 K.", "The remaining notes are on the crystal's structure and ground state.", "The crystal's relaxation began in space group Cc with 28 atoms in the primitive cell, and ended within 0.03 Å of the higher symmetry of space group C2/c."]}, "run_times": {"this_property": ["r²SCAN single point (28 atoms, 32 k-points, spin-polarised, light settings): 17 s on 16 vCPUs (AMD EPYC).", "r²SCAN single point with exchange couplings (28 atoms, 64 k-points, spin-polarised): 7.5 min on 16 vCPUs (Intel Xeon).", "UppASD, classical Heisenberg Monte Carlo temperature scan with the model's ground state and spin waves (4 spins and 220 couplings per cell, supercells of some thousands of spins): 2.3 min on 2 vCPUs (AMD EPYC).", "Together these used 2.1 vCPU-hours."]}}